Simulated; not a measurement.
{"material": "amorphous Ti₆₁Nb₃₉ oxide", "nominal_atomic_percent": {"Nb": 12.21, "O": 68.7, "Ti": 19.09}, "how_its_cells_were_made": "The learned potential PET-MAD-S 1.6 cooled 6 melts of about 99 atoms (starting temperature 3100 to 3700 K) at 68 to 82 K/ps, with its pressure corrected to DFT's, to 45% of their starting temperature, and then to 300 K in a few ps. VASP, in r²SCAN+rVV10 without spin, then relaxed each glass's atoms and volume at 0 K. Springs kept the hot anions from pairing. So fast a quench leaves more disorder than a real glass has, and the composition may really crystallise or unmix.", "cell": "Number 6 of 6. One cell's values scatter about the glass's.", "atoms_in_the_cell": {"Nb": 12, "O": 68, "Ti": 19}, "structure": {"method": "A learned potential's quench, last relaxed in r²SCAN+rVV10 by our DFT code.", "cubic_cell_side_angstrom": 10.716, "positions_angstrom": {"Nb": [[2.56, 1.92, 8.54], [3.84, 2.4, 1.24], [9.85, 9.8, 6.69], [6.96, 2.96, 10.34], [7.35, 10.03, 9.39], [10.12, 3.8, 9.91], [2.41, 5.31, 9.0], [9.16, 5.01, 2.19], [4.89, 1.58, 4.81], [10.11, 0.99, 3.57], [1.68, 5.46, 1.99], [7.51, 2.02, 7.37]], "O": [[0.56, 10.11, 7.83], [10.01, 5.35, 8.79], [7.53, 1.32, 9.42], [5.93, 9.19, 2.64], [3.45, 8.59, 0.8], [4.8, 10.53, 5.49], [8.47, 3.61, 0.57], [10.53, 8.03, 6.84], [2.09, 6.06, 0.07], [1.63, 6.37, 7.83], [6.97, 8.01, 5.87], [6.82, 5.82, 4.67], [10.12, 1.96, 9.8], [10.46, 2.59, 4.45], [3.01, 9.2, 3.25], [6.64, 1.94, 5.51], [2.89, 0.86, 1.28], [3.5, 2.26, 5.84], [0.27, 5.07, 3.12], [4.68, 7.69, 4.23], [1.62, 0.94, 9.68], [8.96, 1.09, 7.07], [9.35, 10.09, 10.29], [8.4, 9.42, 7.96], [3.64, 0.49, 7.96], [0.96, 7.44, 4.28], [10.48, 0.17, 5.31], [5.09, 3.77, 4.59], [2.68, 8.38, 9.23], [4.78, 8.16, 7.14], [1.29, 2.18, 7.12], [8.93, 6.29, 0.54], [5.95, 3.11, 8.51], [9.07, 6.62, 3.3], [2.02, 4.06, 5.05], [8.89, 8.8, 1.87], [9.18, 6.02, 6.14], [4.26, 6.16, 9.21], [2.79, 3.84, 1.87], [10.71, 4.48, 0.89], [4.64, 1.58, 3.01], [7.04, 10.57, 0.61], [7.67, 8.13, 10.2], [1.33, 3.74, 9.35], [6.42, 0.25, 7.63], [3.63, 2.68, 10.12], [0.51, 7.37, 1.6], [8.45, 3.47, 8.68], [2.39, 8.69, 6.23], [7.13, 5.95, 8.32], [5.81, 2.43, 0.93], [9.23, 8.7, 4.75], [2.98, 6.56, 2.7], [8.27, 3.82, 3.39], [7.12, 5.59, 1.99], [1.82, 1.13, 3.86], [5.39, 7.28, 0.78], [8.3, 0.59, 3.27], [6.23, 4.79, 10.32], [0.19, 8.01, 9.73], [5.48, 9.34, 9.35], [3.34, 6.16, 5.54], [10.63, 1.27, 1.7], [5.34, 5.3, 6.66], [3.44, 4.08, 7.8], [1.13, 9.82, 0.8], [0.29, 9.89, 3.13], [7.85, 3.81, 6.39]], "Ti": [[1.35, 8.39, 7.71], [4.51, 8.11, 2.39], [8.6, 5.17, 7.64], [1.44, 2.4, 5.3], [5.52, 4.94, 8.43], [1.59, 8.15, 0.22], [3.7, 4.36, 5.81], [4.36, 8.01, 9.96], [9.4, 8.12, 0.14], [1.99, 10.54, 2.57], [0.02, 0.51, 0.0], [4.87, 10.02, 7.25], [10.34, 8.15, 3.31], [7.5, 9.99, 2.18], [2.69, 7.71, 4.72], [6.98, 4.04, 4.73], [6.98, 6.31, 0.44], [5.43, 7.06, 5.82], [8.29, 7.06, 5.03]]}}, "density": {"method": "The volume that VASP's r²SCAN+rVV10 gave after the learned potential's quench.", "known_error": "It was 4% from the measured density (root mean square) in 45 oxide glasses and dense films.", "g_per_cm3": 4.2}, "thermal_conductivity": {"method": "Calculated by the harmonic theory of Allen and Feldman, in r²SCAN+rVV10 without spin, by our plane-wave PAW DFT code. That relaxed the cell's atoms again at its volume, to 0.003 eV/Å, and found its force constants by perturbation theory, at 500 eV and Γ. They were interpolated to 4×4×4 wavevectors, with the long-ranged forces of the Born charges. A mode's diffusivity sums its couplings to the others by the heat flux, and we gave that sum's delta function a Gaussian's standard deviation of 1.2 meV, which is four spacings of the lower half of the modes. The modes have Bose–Einstein statistics, and the structure is frozen at every temperature. Anharmonicity, the long free paths of sound waves, any electrons' heat and a film's interfaces are left out.", "known_error": "It usually reads low, and it failed its check on films. For about 55 bulk oxide glasses at room temperature, it gave a median 0.8 of the measured value, and 0.65 to 1.1 for eight in ten. About a quarter of those were measured as diffusivities, which we multiplied by our own heat capacities. For 19 oxide and nitride films the median was 0.8 too, but that range was 0.5 to 1.6, and it predicted the changes between one laboratory's films no better than assuming none. In–Zn and In–Ga–Zn oxides read 0.45 to 0.75, and no oxide of Hf or Zr could be checked. Other temperatures are nearly unchecked, and the cold values can be much lower still, as Si₃N₄'s was at 100 K.", "at_300_k_w_per_m_k": 0.984, "along_x_y_and_z_at_300_k_w_per_m_k": [1.06, 0.836, 1.06], "by_temperature_w_per_m_k": {"100 K": 0.469, "150 K": 0.668, "200 K": 0.81, "250 K": 0.911, "300 K": 0.984, "400 K": 1.08, "500 K": 1.13, "600 K": 1.16}}, "dielectric_response": {"method": "Perturbation theory in r²SCAN+rVV10 by our DFT code, on a shifted 2×2×2 mesh, with the ions' part from the harmonic modes at Γ. One soft mode can dominate that part in a cell.", "known_error": "These weren't themselves checked against measurements. In 356 oxide cells both constants were a median 2% above those of a method in VASP, whose static constant erred by about 25% against measured oxides. That one was 1.6 to 1.8 times too high for five of nine films with much La or Zr, and only 0.4 to 0.6 of the four highest measured constants, those of Nb₂O₅, SrTa₂O₆, LaLuO₃ and a bismuth borate.", "electronic_dielectric_constant": 5.17, "static_dielectric_constant": 24.7, "mean_born_charges_e": {"Nb": 6.29, "O": -2.58, "Ti": 5.26}}, "run_times": ["r²SCAN+rVV10 relaxation, perturbation theory with a field and Allen–Feldman sums in our DFT code (99 atoms): 510 s on 16 vCPUs (AMD EPYC)."]}